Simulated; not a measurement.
{"formula": "Na3Ga(HPO4)(PO4)(OH)", "space_group": "C2/m", "property": "relaxed structure and formation energy", "method": {"name": "r²SCAN", "program": "dft", "known_error": "On oxides and halides in our tests, it missed measured formation enthalpies by 0.07 eV per atom and volumes by 1% on average. Its competing phases and elements may have used any of our builds. Put on one zero, their energies agreed within 0.13 meV per atom in nine of ten, but about one magnetic run in fifty ended in another state."}, "notes": ["A learned potential took the relaxation's first steps, and DFT finished it. No distortion of lower symmetry was looked for, except any that an order of spins or orbitals brings, so the crystal may be unstable against one.", "The hull is built from a list of measured and predicted phases of these elements, in the same method. Most of those were relaxed by a learned potential and then loosely by DFT, which in a few left the potential's cell as it was.", "A label such as Na1 counts that element's sites, in the structure's order.", "Our list of phases has no other structure of this formula, so none was compared.", "The gap in r²SCAN is typically 20 to 30% too narrow, by our tests."], "values": {"formation_energy_eV_per_atom": -2.17, "energy_above_hull_meV_per_atom": 0, "cohesive_energy_eV_per_atom": 4.7, "band_gap_eV": 4.92, "gap_is_direct": false, "least_direct_gap_eV": 4.93, "density_g_per_cm3": 3.0, "volume_Å3_per_atom": 11.3, "magnetic_order": "none", "dimensions_of_bonding": 3, "is_polar": false, "nearest_neighbours_Å": {"H–O": 0.97, "P–O": 1.51, "Ga–O": 1.93, "Na–O": 2.18}, "neighbours": {"Na1": "6 O (2 at 2.22, 2 at 2.40 and 2 at 2.71 Å) [2 more O at 3.02 Å]", "Na2": "6 O (2 at 2.40, 2 at 2.43 and 2 at 2.45 Å)", "Na3": "5 O at 2.18 to 2.48 Å [2 more O at 3.10 Å]", "Ga": "6 O (2 at 1.93, 2 at 1.98 and 2 at 2.01 Å) [GaO₆ octahedron]", "H1": "1 O at 1.01 Å, facing 1 O at 1.61 Å (O–H···O 172°)", "H2": "1 O at 0.97 Å, facing 1 O at 2.44 Å (O–H···O 151°)", "P1 and P2": "4 O at 1.51 to 1.60 Å", "O1": "1 P at 1.52 Å and 2 Na at 2.45 Å", "O2": "1 H at 1.01 Å, 1 P at 1.60 Å and 2 Na at 2.71 Å", "O3": "1 H at 0.97 Å, 2 Ga at 1.98 Å (Ga–O–Ga 129°) and 1 Na at 2.43 Å", "O4 and O5": "1 P at 1.51 to 1.52 Å and 3 Na at 2.18 to 2.43 Å", "O6": "1 P at 1.57 Å, 1 Ga at 1.93 Å (P–O–Ga 135°) and 1 Na at 2.40 Å", "O7": "1 P at 1.54 Å, 1 Ga at 2.01 Å (P–O–Ga 134°) and 2 Na at 2.40 and 2.48 Å"}, "shortest_distances_of_other_pairs_Å": {"Na–Na": 3.25, "Na–Ga": 3.29, "Ga–Ga": 3.58}, "lowest_mixture_of_other_formulas": [{"formula": "Na3Ga(PO4)2", "space_group": "P-1", "share_of_atoms": 0.515, "formation_energy_eV_per_atom": -2.39, "structure_is_from": "the Materials Project"}, {"formula": "Na2HPO4·H2O", "space_group": "P-1", "share_of_atoms": 0.324, "formation_energy_eV_per_atom": -1.869, "structure_is_from": "the Materials Project"}, {"formula": "NaGa3(PO4)2(OH)4", "space_group": "P2_1/c", "share_of_atoms": 0.162, "formation_energy_eV_per_atom": -1.978}], "energy_above_that_mixture_meV_per_atom": -15}, "structure": {"cell": {"a": 15.384, "b": 7.151, "c": 7.031, "beta": 96.48}, "sites": [["Na", "4e", 0.25, 0.25, 0], ["Na", "4h", 0, 0.2358, 0.5], ["Na", "4i", 0.3873, 0, 0.789], ["Ga", "4f", 0.25, 0.25, 0.5], ["H", "4i", 0.0588, 0, 0.893], ["H", "4i", 0.189, 0, 0.6827], ["P", "4i", 0.1188, 0, 0.2015], ["P", "4i", 0.3799, 0, 0.2743], ["O", "4i", 0.0269, 0, 0.2605], ["O", "4i", 0.117, 0, 0.974], ["O", "4i", 0.2411, 0, 0.6179], ["O", "4i", 0.3332, 0, 0.072], ["O", "4i", 0.4786, 0, 0.2829], ["O", "8j", 0.147, 0.3227, 0.6148], ["O", "8j", 0.17, 0.178, 0.2648]], "relaxed_in": "r²SCAN", "before_relaxation": {"source": "a calculated one from the Materials Project", "space_group": "C2/m", "cell": {"a": 15.598, "b": 7.24, "c": 7.145, "beta": 96.58}, "sites": [["Na", "4e", 0.25, 0.25, 0], ["Na", "4h", 0, 0.2356, 0.5], ["Na", "4i", 0.3894, 0, 0.7932], ["Ga", "4f", 0.25, 0.25, 0.5], ["H", "4i", 0.0588, 0, 0.8964], ["H", "4i", 0.1881, 0, 0.6767], ["P", "4i", 0.1181, 0, 0.2034], ["P", "4i", 0.3789, 0, 0.2729], ["O", "4i", 0.0264, 0, 0.2604], ["O", "4i", 0.1168, 0, 0.9777], ["O", "4i", 0.2416, 0, 0.6184], ["O", "4i", 0.3327, 0, 0.0717], ["O", "4i", 0.4771, 0, 0.2817], ["O", "8j", 0.1475, 0.3226, 0.6171], ["O", "8j", 0.1688, 0.1778, 0.2662]]}}, "notes_on_the_results": {"notes": ["Through its 6 O, Na1 shares edges with 4 Na and 2 P, and corners with 2 Ga and 2 P. Through its 6 O, Na2 shares edges with 2 Na and 2 P, and corners with 2 Na (Na–O–Na 95°), 2 Ga and 2 P. Through its 5 O, Na3 shares edges with 2 Na and 2 Ga, and corners with 2 Na (Na–O–Na 95°) and 4 P. Through its 6 O, Ga shares edges with 2 Na, and corners with 4 Na, 2 Ga (Ga–O–Ga 129°) and 4 P. Through its 4 O, each P shares edges with 2 Na, and corners with 4 Na and 2 Ga.", "The formation energy is relative to bcc Na, α-Ga, H₂ molecules, black P (measured enthalpies usually start from red P or else from white P, which lies higher) and O₂ molecules.", "The relaxed crystal is itself among the listed phases, one from the Materials Project, and the Materials Project or the COD lists a sample in its space group.", "No moments survive from a start with parallel spins.", "The band gap is indirect, from a point near k = (0, 0.42, 0) to Γ. The least direct gap lies at Γ. Here k is in the reciprocal axes of the conventional cell."]}, "run_times": {"relaxation_and_ground_state": ["The learned potential PET-MAD, first guess at the structure, which DFT may not use (34 atoms): 16 s on 4 vCPUs (Intel Xeon).", "r²SCAN single point, 2 runs (34 atoms): 11 s (36 k-points, spin-polarised) and 16 s (120 k-points) on 16 vCPUs (AMD EPYC).", "r²SCAN relaxation (34 atoms, 36 k-points, 5 steps): 12 s on 16 vCPUs (AMD EPYC).", "r²SCAN single point with band energies, 2 runs (34 atoms, 36 k-points): 8 s (bands at 13 k-points) and 18 s (bands at 66 k-points) on 16 vCPUs (AMD EPYC).", "Together these used 18 vCPU-minutes."]}}